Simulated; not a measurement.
{"formula": "Ca4ZnGa3", "space_group": "Pmm2", "property": "orbital make-up of the electronic states", "method": {"name": "r²SCAN, with Löwdin's projections of the states", "program": "our DFT code", "known_error": "In our tests on 61 crystals, our DFT code and VASP agreed within 0.05 eV on a centre and 1 point on a share nine times in ten, but another choice of orbitals often changes a share by 10 to 60% of itself, and typically moves a centre by 0.1 eV, or by 0.3 for an early metal's d and 0.7 for a metal's p."}, "notes": ["Our DFT code projects the states on free atoms' orbitals, made orthogonal by Löwdin's method, and our own script averages over energy, so counts and shares are approximate.", "A shell's centre is the mean energy of the middle 80% of its filled states, over all its element's atoms, and its marks are the means around their 10% and 90% points. Its count includes its share of the bonds, so a formally empty shell has one too.", "In our tests against measurement (in arXiv:1505.05245 and arXiv:2007.11150), r²SCAN put the d states of Zn and Cd 1.6 to 3.2 eV too high.", "Energies are from the Fermi level, and states are counted down to −17 eV. A shell may have gaps between its marks, so its centre is a mean and needn't be a level. Weight in a distant band can pull a mark far out, and the centre too.", "Densities of states are of both spins, and are converged to about 5%, except beside narrow peaks and in dips. Those at the Fermi level are averaged over about 0.1 eV, so beside a steep edge they take in its tail.", "The rest of the states lies in shells that aren't named, such as most elements' outer s, or in no orbital, as between the atoms. Most metals' empty p shells aren't projected on, so their neighbours' counts and shares take in part of that weight.", "The empty d shell of Ca is projected on for the shares, and not for the counts.", "The d shell of Ca is wide enough to take in part of the neighbours' states, so its weight at the Fermi level can be too high."], "values": {"filled_shells": {"Zn 3d": {"electrons_per_atom": 10.0, "centre_eV": -7.21, "lower_mark_eV": -7.4, "upper_mark_eV": -7.0}, "Ga 4s": {"electrons_per_atom": 1.5, "centre_eV": -5.94, "lower_mark_eV": -7.8, "upper_mark_eV": -2.6}, "Ga 4p": {"electrons_per_atom": 3.0, "centre_eV": -1.6, "lower_mark_eV": -4.8, "upper_mark_eV": -0.3}}, "states_at_the_fermi_level_per_eV_per_atom": 0.52, "mean_states_per_eV_per_atom_in_ranges_from_the_fermi_level": {"−1.5 to 0 eV": 0.61, "−0.3 to 0 eV": 0.61, "0 to 0.3 eV": 0.46, "0 to 1.5 eV": 0.59}, "shares_at_the_fermi_level_percent": {"Ca 3d": 41, "Ga 4p": 40, "Ga 4s": 2, "the rest": 17}, "states_at_the_fermi_level_per_eV_per_atom_of_its_element": {"Ca 3d": 0.42, "Zn 3d": 0.008, "Ga 4s": 0.023, "Ga 4p": 0.56}}, "structure": {"cell": {"a": 4.058, "b": 4.434, "c": 11.458}, "sites": [["Ca", "1a", 0, 0, 0], ["Ca", "1b", 0, 0.5, 0.2904], ["Ca", "1c", 0.5, 0, 0.4987], ["Ca", "1d", 0.5, 0.5, 0.7903], ["Zn", "1a", 0, 0, 0.7021], ["Ga", "1b", 0, 0.5, 0.5823], ["Ga", "1c", 0.5, 0, 0.213], ["Ga", "1d", 0.5, 0.5, 0.077]], "relaxed_in": "r²SCAN", "starting_structure": "a calculated one from the Alexandria database"}, "ground_state": {"method": "r²SCAN", "program": "our DFT code", "energy_above_hull_meV_per_atom": 18, "magnetic_order": "none"}, "notes_on_the_results": {"notes": ["Within 1.5 eV of the Fermi level the density of states, per eV and atom and averaged over about 0.1 eV, is highest (0.85) at +1.25 eV. Within 1.5 eV of the Fermi level it is lowest (0.45) at +0.20 eV."]}, "run_times": {"this_property": ["Our DFT code, r²SCAN single point with density of states, 2 runs (8 atoms, 216 k-points, 1,440-point k-mesh for the density of states): 38 to 43 s each on 16 vCPUs (AMD EPYC).", "Of these, the runs added for the analysis of the shells (methods run: r²SCAN) used 11 vCPU-minutes.", "Of these, the runs added for the analysis of the Fermi level (methods run: r²SCAN) used 10 vCPU-minutes.", "A calculation may also rest on runs that weren't added for it."]}}